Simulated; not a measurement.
{"title": "Ligand's swap with surface hydrogen, on Si(100)-(2×1), with one H on each dimer atom: InMe₃ swaps Me for the hydrogen of Si–H", "sort": "ligand's swap with surface hydrogen", "process": "Steps of this sort occur in area-selective deposition. These molecules and this surface are one of many combinations that were calculated for comparison, and need not be a working process.", "equation": "Si–H* + InMe₃ → Si–Me* + InHMe₂", "notation": "A star marks what is bound to the surface. Me is methyl.", "surface": "Si(100)-(2×1), with one H on each dimer atom", "molecules": ["InMe₃, trimethylindium (TMIn)"], "series": [{"series": "on several surfaces: InMe₃ swaps Me for the hydrogen of X–H", "what_changes": "the surface", "here": "Si(100)-(2×1), with one H on each dimer atom"}, {"series": "on Si(100)-(2×1), with one H on each dimer atom: MMe₃ swaps Me for the hydrogen of Si–H", "what_changes": "the central atom M", "here": "In"}], "method": {"slab": "The slab was cut from the bulk crystal, with 7 atomic layers and an H-capped back. The lowest 2 layers and their H are held. The cell has r²SCAN+rVV10's own lattice constants. This is the flat monohydride, whereas a wafer that was last cleaned in HF is rougher and richer in H. For this record DFT relaxed all but the 32 held atoms of the slab's 80 (Si₅₆H₂₄), in a periodic cell of 10.87 by 10.87 Å at 90° (1.18 nm²) that is 27.5 Å high. Any DFT that went into making the slab beforehand, as for its lattice constants, was done in our DFT code, another plane-wave PAW code.", "dft": "Plane-wave PAW DFT in VASP 6.6.1, with a cutoff of 500 eV, a 2×2 mesh of k-points shifted from Γ by 0.5 and 0.5 of a step, Gaussian smearing of 0.01 eV and a dipole correction. Each gas is one molecule in a box, at the same cutoff. The PAW datasets are VASP's C_GW_new, H_GW, In_d and Si, whose projectors are applied in real space on slabs. Structures were converged on r²SCAN+rVV10's own forces, to 0.03 eV/Å unless a doubt says otherwise, by our optimiser, in which a learned potential only chooses the next point. Each energy is then a single point from a fresh start, with its total moment held at a whole number. Where a closed shell on a slab had orbitals that polarise easily, or a narrow gap, a start with opposed moments was tried too, and a triplet if that won, if the gap was narrow or, in r²SCAN+rVV10, if one atom had filled and empty levels close together. A molecule with a small gap was tried at other total moments. Other methods began from r²SCAN+rVV10's moments, and on a slab kept an open shell's total. The lowest state is given, and that search can miss a lower one. The values in HSE06-D3(BJ), rev-vdW-DF2 and RPBE are such single points on r²SCAN+rVV10's structures, and not those methods' own minima or saddles. RPBE has no dispersion term, so can put a state that dispersion binds, as it does a large adsorbed molecule, far too high. Short launches in RPBE start each run, seed its spins, and print the charges of r²SCAN+rVV10's orbitals, which they then hold still. Their energies and forces, of which VASP can warn, aren't used.", "search": "Paths were searched with the potential PET-MAD (PET-MAD-S 1.6, learned from r²SCAN without spin), with D3(BJ) added. From 2 choices of reacting atoms it relaxed 224 poses with the bonds half made, tried to climb from 32 of them to saddles, and drove the bonds from 20 other starts, and found 15 paths, repeats included. A second learned potential made 153 further searches for saddles and relaxed 200 poses of the adsorbed gas. 4 of the lowest paths were then tried in DFT. The record gives one that runs downhill from the gas if there is one, and otherwise the lowest, preferring those without side reactions. Each saddle has a negative curvature in DFT, and was followed down on both sides. A lower path, or another reaction altogether, may exist. Any barrier between the gas and the path's start wasn't searched for in DFT.", "clusters": "A value “on a cluster” is the slab's in HSE06-D3(BJ), plus the named method's less HSE06-D3(BJ)'s on C3H29InSi11, which is cut from each structure around the reacting atoms, with H on its 16 cut bonds. A gas is its own cluster. Those runs are PySCF's, all-electron and scalar-relativistic (X2C), with density fitting and no counterpoise correction. The functionals are in x2c-TZVPPall with added diffuse functions, and the VV10 and rVV10 terms are evaluated on densities that were converged without them. Whatever the cluster leaves out, such as most of a molecule's binding by dispersion, stays the hybrid's. As a test of the cut, the change from r²SCAN+rVV10 to HSE06-D3(BJ) in the barrier differs by 0.01 eV between cluster and slab, or 1% of that value. In six other cases, ωB97M-V's values on a cluster lay a mean 0.07 eV (6%) from its values on the whole slab in our DFT code, mostly binding more, and 0.19 eV (25%) for one adsorption.", "zero_point_terms": "They are harmonic, from the vibrations of 19 atoms at and around the reacting bonds, with all the others held. Each is for r²SCAN+rVV10's own states, and needn't suit a method whose value is between others. DFT's are from central differences of 0.03 Å, which soften the turning of an X–H, so that a free H₂'s or HF's reads up to about 200i cm⁻¹. "}, "known_errors": ["This sort of step hasn't been checked against measurements. Where 17 of our saddles' energies from the gas were set against experiments, mostly for small molecules on silicon and metals, r²SCAN+rVV10 was off by 0.38 eV on average (70% of their mean size), and too low in 16. On the same structures the error was 0.30 eV (55%) in rev-vdW-DF2, 0.28 eV (51%) in RPBE. These checks, and any counts of repeated searches, are from calculations in our DFT code, another code. On our DFT code's structures for 81 cases, VASP's barriers and energies differed from that code's by a mean 0.016 eV in r²SCAN+rVV10 (1.4% of their mean size), by 0.009 eV or less in HSE06-D3(BJ) and RPBE (under 1%), and by 0.031 eV in rev-vdW-DF2 (3%). In the 38 quickest of 64 cases that were repeated whole, r²SCAN+rVV10's values differed by a median 0.013 eV (1%). But three of those searches ended with another path or site, and had values up to fourfold, or 1.5 eV, apart.", "In 97 random steps of this kind, searched with one potential, a second search with twice the tries found a path more than 0.1 eV lower, or one with no barrier, in 16, where barriers averaged 0.9 eV. Three slower ones hadn't ended, and neither search can find a mechanism that wasn't among its routes.", "In our DFT code, a finer k-mesh moved barriers and reaction energies by under 0.01 eV on average (under 1%), and by 0.17 eV at most.", "Energies are electronic ones, extrapolated to no smearing, with no zero-point, thermal or entropy terms and no spin–orbit coupling. They hold for this slab and coverage, and the slab's size wasn't varied for this case."], "reacting_bonds": {"site_and_mechanism": "at a SiH bonded to three Si", "bonds_to_form": ["Si55–C82", "In81–H79"], "bonds_to_break": ["Si55–H79"], "bonds_free_to_break_or_stay": ["In81–C82"]}, "outcome": "One saddle was found on the path.", "values": [{"quantity": "barrier", "definition": "The energy of the saddle less that of the path's start.", "eV": {"r²SCAN+rVV10": 1.19, "HSE06-D3(BJ)": 1.22, "rev-vdW-DF2": 1.13, "RPBE": 1.38, "ωB97M-V on a cluster": 1.33}, "agreement": "The slab's 3 methods with dispersion span 0.09 eV, or 8% of r²SCAN+rVV10's value.", "zero_point_term_to_add_eV": {"r²SCAN+rVV10": 0.0}}, {"quantity": "saddle's energy from the gas", "definition": "The energy of the saddle less that of the reactants apart. It's negative where the saddle lies below the gas's level.", "eV": {"r²SCAN+rVV10": 0.68, "HSE06-D3(BJ)": 0.59, "rev-vdW-DF2": 0.64, "RPBE": 1.73, "ωB97M-V on a cluster": 0.77}, "agreement": "The slab's 3 methods with dispersion agree on the sign, and span 0.09 eV, or 13% of r²SCAN+rVV10's value. RPBE, without dispersion, has the same sign as r²SCAN+rVV10.", "zero_point_term_to_add_eV": {"r²SCAN+rVV10": 0.03}}, {"quantity": "reverse barrier", "definition": "The energy of the saddle less that of the path's end.", "eV": {"r²SCAN+rVV10": 1.26, "HSE06-D3(BJ)": 1.35, "rev-vdW-DF2": 1.18, "RPBE": 1.15, "ωB97M-V on a cluster": 1.47}, "agreement": "The slab's 3 methods with dispersion span 0.17 eV, or 13% of r²SCAN+rVV10's value.", "zero_point_term_to_add_eV": {"r²SCAN+rVV10": -0.01}}, {"quantity": "largest rise", "definition": "Each method's own largest rise from one state to a later one, between the reactants and the products, among the states that it calculated. In r²SCAN+rVV10 it's from the path's start to the saddle.", "eV": {"r²SCAN+rVV10": 1.19, "HSE06-D3(BJ)": 1.22, "rev-vdW-DF2": 1.13, "RPBE": 1.73, "ωB97M-V on a cluster": 1.33}, "agreement": "The slab's 3 methods with dispersion span 0.09 eV, or 8% of r²SCAN+rVV10's value.", "zero_point_term_to_add_eV": {"r²SCAN+rVV10": 0.0}}, {"quantity": "adsorption energy", "definition": "The energy of the path's start less that of the reactants apart. It's negative where the gas binds, before it reacts. Only places near the reacting sites were searched.", "eV": {"r²SCAN+rVV10": -0.51, "HSE06-D3(BJ)": -0.63, "rev-vdW-DF2": -0.49, "RPBE": 0.35, "ωB97M-V on a cluster": -0.57}, "agreement": "The slab's 3 methods with dispersion agree on the sign, and span 0.14 eV, or 27% of r²SCAN+rVV10's value. RPBE, without dispersion, has the opposite sign to r²SCAN+rVV10.", "zero_point_term_to_add_eV": {"r²SCAN+rVV10": 0.03}}, {"quantity": "reaction energy", "definition": "The energy of the products apart less that of the reactants apart. It's negative where the step releases energy. The surface after was relaxed from this path's end, and may not be in its lowest form.", "eV": {"r²SCAN+rVV10": -0.19, "HSE06-D3(BJ)": -0.22, "rev-vdW-DF2": -0.2, "RPBE": -0.06, "ωB97M-V on a cluster": -0.21}, "agreement": "The slab's 3 methods with dispersion agree on the sign, and span 0.03 eV, or 16% of r²SCAN+rVV10's value. RPBE, without dispersion, has the same sign as r²SCAN+rVV10.", "zero_point_term_to_add_eV": {"r²SCAN+rVV10": -0.03}}, {"quantity": "reaction energy to the lowest product found", "definition": "The same equation's energy, to the lowest product of a separate search over sites and conformers, which a learned potential proposed and DFT relaxed. No path to that product was calculated. This case's series take this value. Its route or site, before it relaxed: at a SiH bonded to three Si. In it Si55 is bonded to C82, Si42, Si47 and Si54; C82 is bonded to H83, H85, H84 and Si55.", "eV": {"r²SCAN+rVV10": -0.25, "HSE06-D3(BJ)": -0.29, "rev-vdW-DF2": -0.26, "RPBE": -0.11}, "agreement": "The slab's 3 methods with dispersion agree on the sign, and span 0.04 eV, or 16% of r²SCAN+rVV10's value. RPBE, without dispersion, has the same sign as r²SCAN+rVV10."}, {"quantity": "reaction energy before anything leaves", "definition": "The energy of the path's end less that of the reactants apart.", "eV": {"r²SCAN+rVV10": -0.58, "HSE06-D3(BJ)": -0.75, "rev-vdW-DF2": -0.54, "RPBE": 0.58, "ωB97M-V on a cluster": -0.71}, "agreement": "The slab's 3 methods with dispersion agree on the sign, and span 0.21 eV, or 36% of r²SCAN+rVV10's value. RPBE, without dispersion, has the opposite sign to r²SCAN+rVV10.", "zero_point_term_to_add_eV": {"r²SCAN+rVV10": 0.05}}, {"quantity": "desorption energy of what leaves", "definition": "The energy of the products apart less that of the path's end. It includes the surface's relaxation afterwards, and no barrier to it was searched for.", "eV": {"r²SCAN+rVV10": 0.39, "HSE06-D3(BJ)": 0.53, "rev-vdW-DF2": 0.34, "RPBE": -0.64, "ωB97M-V on a cluster": 0.5}, "agreement": "The slab's 3 methods with dispersion agree on the sign, and span 0.19 eV, or 49% of r²SCAN+rVV10's value. RPBE, without dispersion, has the opposite sign to r²SCAN+rVV10.", "zero_point_term_to_add_eV": {"r²SCAN+rVV10": -0.07}}], "rate_constants": {"about": "log₁₀ of rates in s⁻¹ over one saddle at one site, by harmonic transition-state theory. Each takes its method's energies, and r²SCAN+rVV10's quantum vibrations of the atoms that the zero-point terms cover, with those under 50 cm⁻¹ raised to that. The spread is that of the methods with dispersion. It isn't the whole error, since tunnelling, other paths, anharmonic motion and the other atoms' entropy are left out. None is given where a barrier is too low for the theory, or from a molecule that the method binds by under 3kT. They haven't been checked against measurements, and aren't rates of growth or etching.", "tables": [{"of": "From the gas over the saddle. It's for a free site and an ideal gas at 1 Torr, and holds while adsorbed molecules mostly desorb again. None is given where they would mostly fill the site.", "rates": [{"celsius": 100, "log10_per_second": {"r²SCAN+rVV10": -9.7, "HSE06-D3(BJ)": -8.6, "rev-vdW-DF2": -9.2, "RPBE": -23.9, "ωB97M-V on a cluster": -10.9}, "spread_in_decades": 2.3}, {"celsius": 200, "log10_per_second": {"r²SCAN+rVV10": -7.6, "HSE06-D3(BJ)": -6.7, "rev-vdW-DF2": -7.2, "RPBE": -18.8, "ωB97M-V on a cluster": -8.5}, "spread_in_decades": 1.8}, {"celsius": 300, "log10_per_second": {"r²SCAN+rVV10": -6.2, "HSE06-D3(BJ)": -5.5, "rev-vdW-DF2": -5.9, "RPBE": -15.5, "ωB97M-V on a cluster": -7.0}, "spread_in_decades": 1.5}, {"celsius": 400, "log10_per_second": {"r²SCAN+rVV10": -5.2, "HSE06-D3(BJ)": -4.6, "rev-vdW-DF2": -4.9, "RPBE": -13.1, "ωB97M-V on a cluster": -5.9}, "spread_in_decades": 1.3}]}, {"of": "From the path's start over the saddle. The molecule can desorb instead, so this doesn't rank gases by how readily they react.", "rates": [{"celsius": 100, "log10_per_second": {"r²SCAN+rVV10": -3.9, "HSE06-D3(BJ)": -4.3, "rev-vdW-DF2": -3.0, "RPBE": null, "ωB97M-V on a cluster": -5.8}, "spread_in_decades": 2.8}, {"celsius": 200, "log10_per_second": {"r²SCAN+rVV10": -0.5, "HSE06-D3(BJ)": -0.8, "rev-vdW-DF2": 0.2, "RPBE": null, "ωB97M-V on a cluster": -2.0}, "spread_in_decades": 2.2}, {"celsius": 300, "log10_per_second": {"r²SCAN+rVV10": 1.8, "HSE06-D3(BJ)": 1.5, "rev-vdW-DF2": 2.3, "RPBE": null, "ωB97M-V on a cluster": 0.5}, "spread_in_decades": 1.8}, {"celsius": 400, "log10_per_second": {"r²SCAN+rVV10": 3.3, "HSE06-D3(BJ)": 3.1, "rev-vdW-DF2": 3.8, "RPBE": null, "ωB97M-V on a cluster": 2.2}, "spread_in_decades": 1.6}]}, {"of": "Backwards from the path's end over the saddle. The molecule can desorb instead, so this doesn't rank gases by how readily they react.", "rates": [{"celsius": 100, "log10_per_second": {"r²SCAN+rVV10": -4.1, "HSE06-D3(BJ)": -5.2, "rev-vdW-DF2": -3.0, "RPBE": null, "ωB97M-V on a cluster": -6.9}, "spread_in_decades": 3.9}, {"celsius": 200, "log10_per_second": {"r²SCAN+rVV10": -0.5, "HSE06-D3(BJ)": -1.4, "rev-vdW-DF2": 0.4, "RPBE": null, "ωB97M-V on a cluster": -2.7}, "spread_in_decades": 3.1}, {"celsius": 300, "log10_per_second": {"r²SCAN+rVV10": 1.9, "HSE06-D3(BJ)": 1.1, "rev-vdW-DF2": 2.6, "RPBE": null, "ωB97M-V on a cluster": 0.0}, "spread_in_decades": 2.6}, {"celsius": 400, "log10_per_second": {"r²SCAN+rVV10": 3.5, "HSE06-D3(BJ)": 2.9, "rev-vdW-DF2": 4.1, "RPBE": null, "ωB97M-V on a cluster": 1.9}, "spread_in_decades": 2.2}]}]}, "notes": ["HSE06-D3(BJ)'s exact exchange is on VASP's coarser grid (PRECFOCK = Fast). "], "states": {"about": "All of these are r²SCAN+rVV10's, unless a key names another method. An atom's number is its place in the cell, and a bonded neighbour is any atom within about 1.3 times the sum of the covalent radii, which at a saddle can be a mere contact. Energies count from the surface before the step, with any arriving gas far away. An imaginary wavenumber is from DFT's curvature along a direction that the optimiser's model gave, so its size is roughly a lower limit. Stiff vibrations are the harmonic ones above 1300 cm⁻¹, of the atoms around the reacting bonds alone. A slab's gap and edges are those of the whole thin slab at its k-points, surface states and underside included, so they aren't the material's own. Those points omit Γ, so they can overstate even the slab's gap, and serve only to compare states. Where a molecule has no bound empty level, its LUMO is a state of its box. The dipole is the whole cell's, and is positive where its positive end is on top. Bader's charges are left out where their basins were doubtful, and on a slab with covalent bonds between like atoms, where their signs can mislead. Hirshfeld's are on another scale, and are usually several times smaller. ", "in_order": [{"state": "the surface before the step", "is": "a minimum", "lengths_Å": {"Si55–H79": 1.49}, "stiff_vibrations_per_cm": [2153, 2159], "bonded_neighbours_Å": {"Si55": "H79 1.49, Si47 2.35, Si42 2.36, Si54 2.41", "H79": "Si55 1.49"}, "hirshfeld_charges_e": {"Si55": 0.07, "H79": -0.07}, "gap_eV": {"r²SCAN+rVV10": 1.69, "HSE06-D3(BJ)": 2.12}, "band_edges_from_the_vacuum_eV": {"r²SCAN+rVV10": {"highest_filled": -5.25, "lowest_empty": -3.56}, "HSE06-D3(BJ)": {"highest_filled": -5.5, "lowest_empty": -3.38}}, "dipole_e_Å": 0.04}, {"state": "the arriving gas", "is": "a molecule of InC₃H₉", "lengths_Å": {"In81–C82": 2.17}, "bonded_neighbours_Å": {"In81": "C82 2.17, C86 2.17, C90 2.17", "C82": "H85 1.09, H84 1.09, H83 1.09, In81 2.17"}, "hirshfeld_charges_e": {"In81": 0.57, "C82": -0.26}, "homo_lumo_gap_eV": {"r²SCAN+rVV10": 4.72, "HSE06-D3(BJ)": 5.37}}, {"state": "the path's start", "is": "a minimum", "energy_eV": -0.51, "lengths_Å": {"Si55–C82": 4.62, "In81–H79": 2.25, "Si55–H79": 1.51, "In81–C82": 2.17}, "bonded_neighbours_Å": {"Si55": "H79 1.51, Si42 2.35, Si47 2.35, Si54 2.40", "H79": "Si55 1.51", "In81": "C82 2.17, C86 2.18, C90 2.18", "C82": "H84 1.09, H83 1.09, H85 1.09, In81 2.17"}, "hirshfeld_charges_e": {"Si55": 0.09, "H79": -0.08, "In81": 0.5, "C82": -0.26}, "gap_eV": {"r²SCAN+rVV10": 1.68, "HSE06-D3(BJ)": 2.12}, "dipole_e_Å": -0.04}, {"state": "the saddle", "is": "a saddle", "energy_eV": 0.68, "lengths_Å": {"Si55–C82": 2.54, "In81–H79": 1.92, "Si55–H79": 1.63, "In81–C82": 2.35}, "angles_deg": {"H79–Si55–C82": 87, "In81–C82–Si55": 74, "Si55–H79–In81": 112, "C82–In81–H79": 86}, "bonded_neighbours_Å": {"Si55": "H79 1.63, Si42 2.36, Si47 2.37, Si54 2.54, In81 2.96", "H79": "Si55 1.63, In81 1.92", "In81": "H79 1.92, C90 2.15, C86 2.15, C82 2.35, Si55 2.96", "C82": "H83 1.09, H84 1.09, H85 1.11, In81 2.35"}, "hirshfeld_charges_e": {"Si55": 0.11, "H79": -0.1, "In81": 0.47, "C82": -0.23}, "gap_eV": {"r²SCAN+rVV10": 1.65, "HSE06-D3(BJ)": 2.09}, "dipole_e_Å": 0.28}, {"state": "the path's end", "is": "a minimum", "energy_eV": -0.58, "lengths_Å": {"Si55–C82": 1.9, "In81–H79": 1.77, "Si55–H79": 2.71, "In81–C82": 2.98}, "bonded_neighbours_Å": {"Si55": "C82 1.90, Si47 2.37, Si42 2.37, Si54 2.40", "H79": "In81 1.77", "In81": "H79 1.77, H76 2.15, C90 2.17, C86 2.17, Si52 3.21", "C82": "H84 1.09, H83 1.10, H85 1.10, Si55 1.90"}, "hirshfeld_charges_e": {"Si55": 0.12, "H79": -0.14, "In81": 0.43, "C82": -0.2}, "gap_eV": {"r²SCAN+rVV10": 1.67, "HSE06-D3(BJ)": 2.1}, "dipole_e_Å": 0.14, "other_bonds_since_the_reactants": "Si52–In81 and H76–In81 formed"}, {"state": "the surface after the step", "is": "a minimum", "lengths_Å": {"Si55–C82": 1.9}, "stiff_vibrations_per_cm": [1438, 1442, 2140, 3024, 3110, 3112], "bonded_neighbours_Å": {"Si55": "C82 1.90, Si47 2.36, Si42 2.36, Si54 2.42", "C82": "H84 1.09, H83 1.09, H85 1.09, Si55 1.90"}, "hirshfeld_charges_e": {"Si55": 0.12, "C82": -0.2}, "gap_eV": {"r²SCAN+rVV10": 1.68, "HSE06-D3(BJ)": 2.11}, "band_edges_from_the_vacuum_eV": {"r²SCAN+rVV10": {"highest_filled": -5.08, "lowest_empty": -3.4}, "HSE06-D3(BJ)": {"highest_filled": -5.34, "lowest_empty": -3.23}}, "dipole_e_Å": 0.15}, {"state": "the leaving gas", "is": "a molecule of InC₂H₇", "lengths_Å": {"In81–H79": 1.74}, "bonded_neighbours_Å": {"H79": "In81 1.74", "In81": "H79 1.74, C86 2.16, C90 2.16"}, "hirshfeld_charges_e": {"H79": -0.16, "In81": 0.52}, "homo_lumo_gap_eV": {"r²SCAN+rVV10": 4.59, "HSE06-D3(BJ)": 5.22}}]}, "structures": {"about": "Positions in Å of the reacting groups and the atoms that hold them, with the vacuum along +z. The slab is periodic in its plane, so two bonded atoms may be printed a cell apart. The minima and saddles are r²SCAN+rVV10's.", "the path's start": "Si42 6.86 9.43 13.72; Si47 9.59 12.16 13.72; Si52 4.92 14.11 14.94; Si54 10.39 8.64 14.92; Si55 8.70 10.33 14.89; H76 5.29 13.76 16.34; H79 8.39 10.65 16.33; In81 7.32 11.61 18.06; C82 8.42 10.41 19.50; H83 9.49 10.62 19.46; H84 8.26 9.34 19.34; H85 8.07 10.65 20.51; C86 8.04 13.59 17.51; H87 8.09 13.68 16.42; H88 9.03 13.79 17.92; H89 7.35 14.36 17.87; C90 5.36 10.97 17.36; H91 4.60 11.70 17.64; H92 5.37 10.91 16.27; H93 5.08 10.00 17.76", "the saddle": "Si42 6.88 9.43 13.70; Si47 9.59 12.14 13.69; Si52 4.92 14.10 14.94; Si54 10.35 8.69 14.95; Si55 8.54 10.47 15.00; H76 5.30 13.74 16.34; H79 7.46 11.61 15.42; In81 7.21 11.72 17.33; C82 8.75 9.96 17.48; H83 9.82 10.13 17.42; H84 8.51 8.93 17.21; H85 8.49 10.04 18.55; C86 8.26 13.53 17.85; H87 8.49 14.09 16.95; H88 9.19 13.29 18.37; H89 7.64 14.15 18.50; C90 5.30 10.79 17.67; H91 4.61 11.48 18.14; H92 4.88 10.47 16.71; H93 5.43 9.91 18.30", "the path's end": "Si42 6.91 9.45 13.78; Si47 9.58 12.11 13.77; Si52 4.84 14.18 14.86; Si54 10.43 8.59 14.86; Si55 8.75 10.29 15.02; H76 5.05 13.97 16.35; H79 6.80 12.13 15.40; In81 6.45 12.52 17.10; C82 8.61 10.47 16.91; H83 8.85 11.49 17.23; H84 9.34 9.82 17.39; H85 7.63 10.17 17.28; C86 7.76 13.95 18.06; H87 8.60 14.21 17.41; H88 8.15 13.53 18.99; H89 7.22 14.87 18.31; C90 5.02 11.27 18.13; H91 4.08 11.81 18.28; H92 4.80 10.36 17.56; H93 5.41 10.99 19.11"}, "run_times": ["search for the step's paths with the learned potential PET-MAD and D3(BJ) (93 atoms): 2,104 s on 16 vCPUs (AMD EPYC).", "first guesses at the step's saddles with the learned potential PET-MAD and D3(BJ) (93 atoms): 356 s on 16 vCPUs (AMD EPYC).", "searches for saddles and their ends with a learned potential, and not DFT, 3 runs (93 atoms): 8 to 208 s each on one shared H100.", "relaxations with a learned potential, and not DFT, 2 runs (83 to 93 atoms): 19 to 20 s each on one shared H100.", "checks of the proposed structures with the learned potential PET-MAD and D3(BJ), 2 runs (93 atoms): 24 to 77 s each on 8 vCPUs (AMD EPYC).", "search for the lowest product with the learned potential PET-MAD and D3(BJ) (93 atoms): 166 s on 16 vCPUs (AMD EPYC).", "single points of a molecule or a capped cluster in HSE06-D3(BJ), ωB97M-V, r²SCAN+rVV10, in a triple-zeta basis, in PySCF, 2 runs (31 to 34 atoms): 223 to 405 s each on 16 vCPUs (AMD EPYC, Intel Xeon).", "single points of a molecule or a capped cluster in HSE06-D3(BJ), ωB97M-V, r²SCAN+rVV10, in a triple-zeta basis, in PySCF, 2 runs (10 to 13 atoms): 35 to 73 s each on 8 vCPUs (AMD EPYC).", "single points of a molecule or a capped cluster in HSE06-D3(BJ), ωB97M-V, r²SCAN+rVV10, in a triple-zeta basis, in PySCF, in which at least one calculation stopped for want of memory, 3 runs (44 atoms): 207 to 287 s each on 16 vCPUs (AMD EPYC).", "single points of a molecule or a capped cluster in HSE06-D3(BJ), ωB97M-V, r²SCAN+rVV10, in a triple-zeta basis, in PySCF, 3 runs (44 atoms): 407 to 545 s each on 32 vCPUs (AMD EPYC)."]}